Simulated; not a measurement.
{"material": "amorphous SiO₂/largely crystalline HfO₂ with an oxide layer of 75% Al and 25% Ho", "family": "dipole layers between amorphous silica and largely crystalline hafnia", "design": {"dopant": "Al", "codopant": "Ho", "share": 25}, "added_cations_1e14_per_cm2": {"Al": 5.44, "Ho": 1.81}, "method": "Learned potentials made this structure. NEP89 quenched the two films, and PET-MAD relaxed them, and then, with every mass set to 25 u, melted the middle of the stack at 5000 K, held it at 3200 K for 4.5 ps, cooled it to 1400 K in 9 ps and then to 100 K, and relaxed it. r²SCAN in our DFT code at 500 eV (PAW, Γ point, dipole correction) then relaxed it for up to 12 steps, towards 0.12 eV/Å. Atoms tagged 0 stayed where the potentials put them, and those tagged 2 moved as one body. The undoped stacks' and crystalline oxides' values were calculated beforehand in our DFT code, with the same PAW files. A threshold shift is the vacuum step of a blank, which is the same stack with a layer of HfO₂, less this stack's. The learned potential is poor for open 4f shells, so it melted Y in place of Ho, and only the DFT relaxation tells the two apart. There Ho is trivalent, with its 4f electrons held in the core, so their levels are left out of the gap.", "check_against_measurements": "This method missed its check: for six elements, differences between mean shifts were 0.32 V off, where 0.25 was allowed and predicting no change gives 0.44. That supports a large change's direction, and not its size. The other quantities are unchecked. Measured with Al alone, in other stacks: +40 mV for each 10¹⁴/cm² (Suarez-Segovia et al., IEEE Electron Device Letters), and +0.12 V for 0.56 nm of its oxide (Zheng et al., IEEE Transactions on Electron Devices, 2022). No measured shift was compared for Ho.", "limits": "There is no silicon channel, gate metal or fixed charge, and the layer was put at the interface by hand. The potentials have no explicit long-range electrostatics. PET-MAD's energies favour large dipoles more than r²SCAN's do, so it probably exaggerates differences between layers. The slab's free faces can set its gap. The melt's height is fixed by an assumed volume for each oxide, which the added thickness mostly repeats.", "note": "This is one small glass. Its step scatters from glass to glass by 0.6 to 1.2 V, depending on the layer, so only the mean of many is a prediction. A state's shares are as our DFT code divides it among the atoms, and another division would give other shares.", "caution": "Some of these results are doubtful; see the notes after them.", "zero_of_the_shifts": "The blank only adds HfO₂ to HfO₂, which should shift nothing, yet its vacuum step lies 0.26 ± 0.05 V from that of the stack with no layer, for an unknown cause. So the zero of these shifts is unsure by about that much, and those from the blank were mostly more negative than the measured ones.", "threshold_shift_of_all_cells_V": {"mean": 0.084, "standard_error": 0.072, "cells": 127, "mean_from_the_stack_with_no_layer": 0.348}, "r2SCAN": {"vacuum_step_hafnia_less_silica_eV": -1.225, "slab_gap_eV": 4.496, "highest_filled_state_shares": {"O": 0.95, "Si": 0.0, "Hf": 0.05, "Al": 0.0, "Ho": 0.0}, "lowest_empty_state_shares": {"O": 0.52, "Si": 0.02, "Hf": 0.4, "Al": 0.04, "Ho": 0.03}, "threshold_shift_V": -0.392, "largest_force_left_eV_per_angstrom": 0.069, "dopants": {"Al": {"effective_coordination_number": 3.89, "oxygen_bond_angstrom": 1.77, "share_of_its_oxygens_on_Si": 0.29, "share_of_its_oxygens_on_Hf": 0.71}, "Ho": {"effective_coordination_number": 4.42, "oxygen_bond_angstrom": 2.231, "share_of_its_oxygens_on_Si": 0.55, "share_of_its_oxygens_on_Hf": 0.55}}, "Si_O_Si_bridges": 42, "oxygens_on_one_Si": 12, "O_O_bonds": 0}, "structure_from_the_learned_potentials": {"cell_angstrom": [10.5, 10.5, 29.0], "elements": "O O O O Si O Si O O O O O Si O O Si Si Si O Si Si O O O Si O Si O O Si O O O Si O O O O O Si Si O O Si O O O O O Si Si O O O O O O Si Si O Si O O O Si Si O O Si O O Si O O Hf Hf O O O O O O O O O Hf Hf O Hf O Hf Hf Hf Hf O O Hf O Hf O O O O O O O O Hf Hf O Hf Hf Hf O O O Hf O O O O O O Hf O Hf O O O O O O Hf Hf O O O Hf O O O O Hf Hf O O Al Ho O O Al O O Al Al O O Al O O Al O O Ho", "tags": "10110000110111101011100100001110110111110001000101110100000011100101001011211212112221121211122221221211121222221122222121121111121221211112221211111111111111111111", "positions_angstrom": [[2.274, 7.726, 10.546], [8.443, 6.073, 7.981], [6.92, 6.983, 11.936], [5.148, 10.465, 12.086], [9.724, 2.888, 8.462], [2.887, 0.908, 8.166], [4.263, 3.494, 7.134], [10.034, 6.24, 5.971], [0.586, 9.469, 10.318], [0.604, 2.953, 12.014], [4.219, 4.968, 6.467], [10.096, 6.554, 10.298], [3.592, 1.777, 9.39], [4.779, 7.454, 10.63], [0.332, 7.893, 12.492], [7.697, 0.242, 5.992], [2.1, 2.392, 12.097], [8.454, 5.959, 6.347], [7.061, 1.564, 11.834], [3.13, 5.118, 12.167], [5.32, 7.203, 12.145], [3.634, 6.554, 8.329], [2.22, 6.694, 6.165], [9.171, 2.039, 9.707], [1.938, 1.7, 7.08], [7.77, 4.581, 5.757], [6.352, 8.117, 6.251], [4.83, 7.526, 6.107], [7.903, 5.098, 10.255], [6.079, 0.585, 10.902], [4.397, 5.977, 12.735], [3.028, 2.708, 6.378], [8.898, 8.73, 9.062], [9.161, 5.669, 9.344], [8.655, 2.882, 7.274], [10.086, 8.817, 19.956], [5.338, 8.279, 13.355], [1.681, 5.656, 12.838], [2.606, 1.778, 10.672], [0.093, 0.083, 15.839], [7.491, 9.409, 8.635], [9.236, 10.458, 5.548], [0.541, 7.594, 8.066], [2.395, 10.385, 13.89], [6.641, 9.567, 5.519], [3.904, 3.24, 8.726], [10.012, 4.357, 9.097], [6.857, 9.959, 10.044], [6.643, 8.289, 7.834], [3.448, 6.809, 9.916], [7.697, 5.603, 11.769], [6.334, 8.612, 16.252], [7.672, 0.173, 7.626], [2.277, 9.521, 12.509], [0.144, 10.117, 7.833], [0.609, 8.67, 5.664], [5.844, 3.1, 6.963], [0.024, 8.908, 8.914], [0.727, 7.261, 6.465], [7.322, 1.73, 5.44], [1.355, 8.68, 11.507], [3.217, 3.555, 12.459], [3.096, 5.359, 10.569], [1.306, 0.767, 5.908], [0.179, 10.134, 6.203], [5.241, 9.876, 13.589], [0.671, 2.4, 7.881], [8.35, 2.833, 13.922], [3.73, 6.478, 6.732], [7.495, 7.1, 5.705], [5.062, 1.276, 9.863], [7.357, 3.101, 6.346], [6.5, 0.209, 14.321], [2.562, 2.88, 18.875], [7.41, 7.017, 23.132], [0.923, 3.766, 19.231], [1.498, 6.895, 15.776], [8.558, 1.767, 23.56], [3.418, 1.868, 16.19], [8.884, 3.518, 21.747], [7.889, 3.923, 18.759], [9.409, 6.582, 17.676], [3.308, 5.263, 23.558], [0.911, 3.514, 21.554], [0.872, 8.766, 23.513], [0.91, 10.235, 19.234], [7.234, 10.321, 16.446], [8.56, 8.765, 23.56], [6.075, 3.43, 19.439], [6.159, 3.519, 21.548], [5.292, 6.96, 19.057], [3.75, 1.507, 18.077], [0.134, 6.979, 19.305], [7.411, 3.517, 23.134], [3.314, 8.77, 23.557], [6.118, 8.768, 23.502], [4.75, 8.769, 22.027], [5.807, 2.959, 14.482], [10.002, 8.768, 22.038], [3.313, 1.768, 23.556], [10.252, 3.295, 17.611], [3.63, 3.517, 21.739], [9.294, 9.548, 15.71], [3.981, 7.033, 17.664], [1.335, 8.249, 18.226], [3.634, 7.018, 21.747], [2.833, 4.505, 15.206], [4.75, 1.769, 22.027], [7.414, 0.016, 23.134], [0.869, 1.769, 23.515], [10.001, 1.768, 22.039], [2.163, 3.516, 23.137], [6.33, 0.072, 19.462], [1.582, 5.667, 18.5], [8.883, 7.02, 21.742], [6.113, 5.268, 23.504], [2.163, 7.017, 23.138], [6.16, 7.016, 21.546], [0.912, 7.02, 21.553], [5.088, 3.338, 17.688], [3.633, 0.02, 21.74], [8.098, 4.365, 16.207], [3.908, 10.154, 14.433], [2.168, 0.017, 23.139], [0.183, 0.38, 17.458], [7.101, 4.682, 14.499], [8.25, 1.685, 16.501], [10.41, 1.694, 19.783], [4.946, 1.688, 19.873], [0.866, 5.272, 23.506], [5.282, 8.81, 19.818], [8.556, 5.27, 23.557], [4.747, 5.267, 22.029], [4.366, 3.531, 15.795], [6.117, 1.77, 23.501], [2.767, 10.498, 18.879], [5.624, 0.47, 17.596], [9.665, 3.154, 15.596], [8.016, 10.283, 18.344], [8.886, 0.017, 21.748], [0.912, 0.016, 21.558], [6.161, 0.016, 21.548], [8.867, 1.854, 18.424], [9.997, 5.27, 22.033], [5.524, 5.428, 15.479], [5.04, 5.183, 19.9], [8.187, 5.282, 17.716], [9.032, 2.952, 11.574], [10.41, 4.937, 14.954], [10.046, 5.178, 19.979], [6.328, 6.912, 16.064], [0.034, 1.485, 15.073], [6.749, 6.379, 17.791], [0.126, 6.266, 11.951], [2.266, 6.96, 17.398], [7.417, 1.787, 19.786], [9.163, 5.45, 12.502], [6.878, 1.848, 13.619], [6.863, 4.445, 12.479], [7.745, 6.625, 14.967], [1.551, 5.472, 14.724], [2.245, 1.39, 13.358], [1.377, 9.881, 15.069], [9.754, 7.305, 15.62]]}, "structure_after_r2SCAN": {"cell_angstrom": [10.5, 10.5, 29.0], "elements": "O O O O Si O Si O O O O O Si O O Si Si Si O Si Si O O O Si O Si O O Si O O O Si O O O O O Si Si O O Si O O O O O Si Si O O O O O O Si Si O Si O O O Si Si O O Si O O Si O O Hf Hf O O O O O O O O O Hf Hf O Hf O Hf Hf Hf Hf O O Hf O Hf O O O O O O O O Hf Hf O Hf Hf Hf O O O Hf O O O O O O Hf O Hf O O O O O O Hf Hf O O O Hf O O O O Hf Hf O O Al Ho O O Al O O Al Al O O Al O O Al O O Ho", "tags": "10110000110111101011100100001110110111110001000101110100000011100101001011211212112221121211122221221211121222221122222121121111121221211112221211111111111111111111", "positions_angstrom": [[2.218, 7.534, 10.546], [8.443, 6.073, 7.981], [6.868, 6.79, 12.021], [5.061, 10.29, 12.028], [9.724, 2.888, 8.462], [2.887, 0.908, 8.166], [4.263, 3.494, 7.134], [10.034, 6.24, 5.971], [0.64, 9.406, 10.314], [0.502, 2.773, 12.032], [4.219, 4.968, 6.467], [10.044, 6.547, 10.284], [3.562, 1.775, 9.39], [4.75, 7.244, 10.634], [0.322, 7.779, 12.466], [7.697, 0.242, 5.992], [1.994, 2.213, 12.086], [8.454, 5.959, 6.347], [7.032, 1.35, 11.787], [3.061, 4.914, 12.12], [5.258, 6.952, 12.14], [3.634, 6.554, 8.329], [2.22, 6.694, 6.165], [9.162, 2.019, 9.685], [1.938, 1.7, 7.08], [7.77, 4.581, 5.757], [6.352, 8.117, 6.251], [4.83, 7.526, 6.107], [7.856, 5.067, 10.22], [5.992, 0.457, 10.874], [4.361, 5.703, 12.705], [3.028, 2.708, 6.378], [8.9, 8.763, 9.088], [9.124, 5.643, 9.345], [8.655, 2.882, 7.274], [9.919, 8.189, 19.8], [5.148, 8.045, 13.306], [1.612, 5.451, 12.787], [2.532, 1.711, 10.631], [-0.043, -0.435, 15.695], [7.491, 9.409, 8.635], [9.236, 10.458, 5.548], [0.541, 7.594, 8.066], [2.347, 10.174, 13.866], [6.641, 9.567, 5.519], [3.904, 3.24, 8.726], [10.012, 4.357, 9.097], [6.757, 9.849, 10.007], [6.643, 8.289, 7.834], [3.408, 6.654, 9.913], [7.693, 5.453, 11.774], [6.189, 8.098, 16.112], [7.672, 0.173, 7.626], [2.33, 9.339, 12.463], [0.144, 10.117, 7.833], [0.609, 8.67, 5.664], [5.844, 3.1, 6.963], [0.024, 8.908, 8.914], [0.727, 7.261, 6.465], [7.322, 1.73, 5.44], [1.352, 8.545, 11.488], [3.122, 3.362, 12.469], [3.047, 5.182, 10.525], [1.306, 0.767, 5.908], [0.179, 10.134, 6.203], [5.135, 9.63, 13.5], [0.671, 2.4, 7.881], [8.253, 2.474, 13.856], [3.73, 6.478, 6.732], [7.495, 7.1, 5.705], [5.011, 1.245, 9.881], [7.357, 3.101, 6.346], [6.478, -0.188, 14.213], [2.453, 2.303, 18.755], [7.243, 6.364, 22.966], [0.804, 3.15, 19.107], [1.314, 6.458, 15.688], [8.39, 1.114, 23.394], [3.172, 1.428, 16.041], [8.717, 2.866, 21.581], [7.73, 3.331, 18.641], [9.275, 6.019, 17.573], [3.14, 4.61, 23.392], [0.743, 2.861, 21.388], [0.704, 8.114, 23.347], [0.76, 9.62, 19.081], [7.112, 9.786, 16.302], [8.392, 8.112, 23.394], [5.916, 2.796, 19.283], [5.991, 2.866, 21.382], [5.132, 6.329, 18.964], [3.596, 0.932, 17.884], [0.028, 6.365, 19.189], [7.243, 2.864, 22.968], [3.146, 8.118, 23.391], [5.95, 8.116, 23.336], [4.582, 8.116, 21.861], [5.67, 2.514, 14.331], [9.834, 8.115, 21.872], [3.145, 1.115, 23.39], [10.132, 2.699, 17.496], [3.462, 2.864, 21.573], [9.209, 8.979, 15.554], [3.867, 6.431, 17.527], [1.25, 7.657, 18.161], [3.466, 6.365, 21.581], [2.694, 4.138, 15.222], [4.582, 1.116, 21.861], [7.246, -0.637, 22.968], [0.701, 1.116, 23.349], [9.834, 1.115, 21.873], [1.996, 2.863, 22.971], [6.161, -0.549, 19.293], [1.466, 5.064, 18.358], [8.715, 6.367, 21.576], [5.945, 4.615, 23.338], [1.996, 6.364, 22.972], [5.992, 6.363, 21.38], [0.744, 6.367, 21.387], [4.952, 2.743, 17.518], [3.465, -0.633, 21.574], [8.006, 3.865, 16.126], [3.869, 9.989, 14.399], [2.0, -0.636, 22.973], [0.01, -0.177, 17.322], [6.972, 4.216, 14.443], [8.081, 1.164, 16.371], [10.256, 1.073, 19.644], [4.778, 1.054, 19.704], [0.698, 4.619, 23.34], [5.107, 8.194, 19.669], [8.388, 4.617, 23.391], [4.579, 4.614, 21.863], [4.207, 3.046, 15.662], [5.95, 1.117, 23.335], [2.596, 9.938, 18.685], [5.471, -0.098, 17.428], [9.58, 2.676, 15.508], [7.864, 9.682, 18.186], [8.718, -0.636, 21.582], [0.744, -0.637, 21.392], [5.993, -0.636, 21.382], [8.718, 1.262, 18.285], [9.83, 4.618, 21.867], [5.378, 4.923, 15.432], [4.872, 4.532, 19.749], [8.053, 4.728, 17.66], [8.938, 2.809, 11.583], [10.311, 4.448, 14.848], [9.894, 4.555, 19.813], [6.164, 6.401, 16.018], [-0.218, 0.95, 14.908], [6.628, 5.846, 17.72], [0.108, 6.171, 11.896], [2.146, 6.38, 17.275], [7.25, 1.162, 19.626], [9.18, 5.31, 12.448], [6.837, 1.448, 13.564], [6.93, 4.195, 12.399], [7.584, 6.127, 14.909], [1.426, 5.055, 14.627], [2.127, 1.174, 13.319], [1.35, 9.534, 14.989], [9.585, 6.759, 15.561]]}, "notes_on_the_results": {"known_limit": "Where our DFT code holds a lanthanide's 4f shell in the core, it uses pslibrary's PAW files with an added f projector. That projector was set by agreement with VASP, so a repeat in VASP isn't wholly independent. "}, "run_times": ["melt and quench of 2 cells with the learned potential PET-MAD, 64 runs (164 atoms): 3,241 to 6,886 s each on 4 vCPUs (AMD EPYC, Intel Xeon).", "r²SCAN relaxation in our DFT code, 128 runs (164 atoms): 120 to 968 s each on 16 vCPUs (AMD EPYC, Intel Xeon).", "HSE06 single point in our DFT code, 4 runs (164 atoms): 566 to 756 s each on 16 vCPUs (AMD EPYC, Intel Xeon)."]}